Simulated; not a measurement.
{"formula": "Ca2BeSi2O7", "space_group": "P-42_1m", "property": "dielectric response", "method": {"name": "r²SCAN perturbation theory, at 0 K", "program": "dft", "known_error": "In our tests against measurements, in r²SCAN, electronic permittivities of main-group and closed-shell compounds were typically 4% too high (65 crystals), and static ones under 20 were 4% off (85, mostly measured at room temperature)."}, "notes": ["The indices and the reflectance, at normal incidence, hold well below the gap and above the vibrations, and the polarisability is by Clausius and Mossotti's relation. A single permittivity is a mean over directions, and the single index and the reflectance follow from the mean electronic permittivity. The principal indices are listed lowest first, and the birefringence is their spread.", "Tensors have x along a and y in the plane of a and b, and a Born tensor is that of the atom at its site's listed position, with a row for each direction of the field. An element's sites are numbered in the structure's order.", "The listed frequencies are harmonic, at Γ and transverse, with each degenerate set given once. Stability away from Γ wasn't calculated.", "The static permittivity is for a cell that keeps its shape, so it leaves out any part from a piezoelectric strain.", "The remaining notes are on the crystal's structure and ground state.", "The gap in r²SCAN is typically 20 to 30% too narrow, by our tests."], "structure": {"cell": {"a": 7.411, "c": 4.984}, "sites": [["Ca", "4e", 0.164, 0.664, 0.4872], ["Be", "2a", 0, 0, 0], ["Si", "4e", 0.3526, 0.8526, 0.0397], ["O", "2c", 0, 0.5, 0.8338], ["O", "4e", 0.3598, 0.8598, 0.7185], ["O", "8f", 0.0863, 0.1647, 0.8185]], "relaxed_in": "r²SCAN", "starting_structure": "a measured one from the Crystallography Open Database"}, "values": {"static_permittivity": 8.28, "electronic_permittivity": 2.85, "ionic_permittivity": 5.42, "refractive_index": 1.69, "principal_refractive_indices": [1.684, 1.684, 1.698], "birefringence": 0.013, "reflectance_below_the_gap": 0.066, "electronic_polarisability_Å3_per_formula_unit": 12.5, "static_permittivity_tensor": [[8.83, 0, 0], [0, 8.83, 0], [0, 0, 7.17]], "electronic_permittivity_tensor": [[2.84, 0, 0], [0, 2.84, 0], [0, 0, 2.88]], "born_charges_e": [{"site": "Ca", "mean": 2.39, "tensor": [[2.32, 0.24, -0.08], [0.24, 2.32, -0.08], [0.02, 0.02, 2.54]]}, {"site": "Be", "mean": 1.94, "tensor": [[2.18, -0.02, 0], [0.02, 2.18, 0], [0, 0, 1.46]]}, {"site": "Si", "mean": 2.96, "tensor": [[2.94, 0.03, -0.01], [0.03, 2.94, -0.01], [-0.05, -0.05, 3.01]]}, {"site": "O1", "mean": -1.91, "tensor": [[-2.04, 0.7, 0], [0.7, -2.04, 0], [0, 0, -1.66]]}, {"site": "O2", "mean": -1.81, "tensor": [[-1.58, -0.11, 0], [-0.11, -1.58, 0], [0.02, 0.02, -2.25]]}, {"site": "O3", "mean": -1.78, "tensor": [[-1.66, -0.18, 0.15], [-0.26, -2.08, -0.02], [0.12, 0.02, -1.6]]}], "infrared_active_frequencies_cm-1": [106, 155, 203, 217, 247, 252, 283, 298, 321, 324, 344, 401, 414, 424, 456, 502, 559, 561, 686, 715, 738, 744, 847, 913, 921, 974, 1008, 1011], "permittivity_that_each_adds": [0.14, 1.54, 0.24, 0.02, 0.01, 0.83, 0.42, 0.17, 0.07, 0.11, 0.03, 0.03, 0.01, 0.14, 0.76, 0.0, 0.0, 0.03, 0.02, 0.14, 0.07, 0.1, 0.15, 0.04, 0.17, 0.03, 0.15, 0.01], "other_optical_frequencies_cm-1": [93, 122, 192, 210, 220, 227, 250, 298, 299, 312, 327, 329, 452, 463, 503, 533, 625, 665, 668, 911, 929, 1005, 1016], "highest_polar_longitudinal_frequency_cm-1": 1107}, "measured": ["Measured: refractive index 1.664 (gugiaite, at 589 nm, single value)."], "ground_state": {"method": "r²SCAN", "program": "dft", "energy_above_hull_meV_per_atom": 0, "magnetic_order": "none"}, "notes_on_the_results": {"notes": ["Of the 5.42 that the ions add to the mean permittivity, 1.54 comes from the vibration at 155 cm⁻¹ (kinetic energy 66% Ca, 23% O and 10% Si), 0.83 from that at 252 cm⁻¹ (53% Ca and 43% O) and 0.76 from that at 456 cm⁻¹ (71% O and 25% Si). The lowest vibration that adds 0.1 or more is at 106 cm⁻¹ (67% O and 25% Ca), and adds 0.14. The polar vibrations' mean frequency, weighted by what each adds and taken over inverse squares, is 221 cm⁻¹.", "The lowest optical vibration's kinetic energy is 94% Ca, and the highest one's 60% O and 40% Si."]}, "run_times": {"this_property": ["r²SCAN DFPT Γ-point phonons, permittivity and Born charges with their ground state (24 atoms, 45 k-points, further k-points of its own for the field's response): 30 s on 16 vCPUs (AMD EPYC)."]}}